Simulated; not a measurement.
{"formula": "C15H9N", "space_group": "Fdd2", "property": "band gap", "method": {"name": "HSE06, without phonons or spin–orbit coupling, but for the values that name the coupling", "program": "dft", "known_error": ""}, "notes": ["Coordinates of k are in the reciprocal axes of the conventional cell."], "values": {"band_gap_eV": 2.95, "gap_type": "indirect", "valence_top_at": "zone-boundary point k = (0, 0, 1)", "conduction_bottom_at": "zone-boundary point k = (0, 1, 0)", "least_direct_gap_eV": 3.41, "least_direct_gap_at": "zone-boundary point k = (0, 1, 1)", "band_gap_with_spin_orbit_eV": 2.95}, "structure": {"cell": {"a": 7.525, "b": 17.197, "c": 15.488}, "sites": [["C", "8a", 0, 0, 0], ["C", "8a", 0, 0, 0.0784], ["C", "8a", 0, 0, 0.1696], ["C", "8a", 0, 0, 0.351], ["C", "8a", 0, 0, 0.4426], ["C", "8a", 0, 0, 0.5207], ["C", "8a", 0, 0, 0.9088], ["C", "16b", 0.0174, 0.4301, 0.7158], ["C", "16b", 0.0183, 0.4301, 0.8049], ["C", "16b", 0.0289, 0.0651, 0.7723], ["C", "16b", 0.03, 0.0684, 0.8616], ["H", "8a", 0, 0, 0.5905], ["H", "16b", 0.0312, 0.3757, 0.6814], ["H", "16b", 0.034, 0.3757, 0.8393], ["H", "16b", 0.0536, 0.1232, 0.8941], ["H", "16b", 0.0539, 0.1177, 0.7356], ["N", "8a", 0, 0, 0.7271]], "relaxed_in": "r²SCAN+rVV10", "starting_structure": "a measured one from the Crystallography Open Database"}, "ground_state": {"method": "r²SCAN+rVV10", "program": "dft", "energy_above_hull_meV_per_atom": 345, "band_gap_eV": 2.32, "magnetic_order": "none"}, "notes_on_the_results": {"notes": ["Spin–orbit coupling doesn't change the gap in r²SCAN on this structure, and so is taken not to change HSE06's.", "The remaining notes are on the crystal's structure and ground state.", "Its volume ends 5% smaller than in the measured structure from which it began. The calculation leaves out thermal and zero-point expansion."]}, "run_times": {"this_property": ["HSE06 single point with band energies (50 atoms, 3×3×3 k-mesh, bands at 4 k-points): 41 s on 16 vCPUs (AMD EPYC).", "r²SCAN single point (50 atoms, 3×3×3 k-mesh): 15 s on 4 vCPUs (AMD EPYC).", "r²SCAN single point (50 atoms, 96 k-points): 13 s on 16 vCPUs (AMD EPYC).", "r²SCAN single point with band energies, 3 runs (50 atoms, 3×3×3 k-mesh): from 9 s (bands at 8 k-points) to 19 s (bands at 46 k-points) on 16 vCPUs (AMD EPYC), summing to 41 s.", "r²SCAN+SOC single point with band energies (50 atoms, 3×3×3 k-mesh, with a search for the band edges over many further k-points): 54 s on 16 vCPUs (AMD EPYC).", "Together these used 41 vCPU-minutes.", "Of these, the runs added for a study of the band edges with spin–orbit coupling (methods run: r²SCAN, r²SCAN+SOC) used 30 vCPU-minutes.", "A calculation may also rest on runs that weren't added for it."]}}